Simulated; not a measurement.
{"formula": "Ta2W2O11", "space_group": "C2", "property": "electronic permittivity and Born charges", "method": {"name": "HSE06 perturbation theory, with the ions held, on the structure from r²SCAN", "program": "dft", "known_error": "In our tests of HSE06 on 19 crystals without moments, the electronic permittivity was typically 2% from the measured one, and at worst 35% too low."}, "notes": ["The indices and the reflectance, at normal incidence, hold well below the gap and above the vibrations, and the polarisability is by Clausius and Mossotti's relation. A single permittivity is a mean over directions, and the single index and the reflectance follow from the mean electronic permittivity. The principal indices are listed lowest first, and the birefringence is their spread.", "Tensors have x along a and y in the plane of a and b, and a Born tensor is that of the atom at its site's listed position, with a row for each direction of the field. An element's sites are numbered in the structure's order.", "The values leave out spin–orbit coupling.", "The remaining notes are on the crystal's structure and ground state.", "The gap in r²SCAN is typically 20 to 30% too narrow, by our tests.", "With spin–orbit coupling a gap in r²SCAN is usually too narrow, so it needn't be nearer the real one than the gap without."], "caution": "Some of these results are doubtful; see the notes after them.", "values": {"electronic_permittivity": 3.47, "refractive_index": 1.86, "principal_refractive_indices": [1.827, 1.856, 1.904], "birefringence": 0.077, "reflectance_below_the_gap": 0.091, "electronic_polarisability_Å3_per_formula_unit": 30.8, "electronic_permittivity_tensor": [[3.63, 0, 0], [0, 3.44, 0], [0, 0, 3.34]], "born_charges_e": [{"site": "Ta1", "mean": 6.34, "tensor": [[5.23, -0.97, 0.22], [-0.73, 4.28, 0.22], [0.08, 1.12, 9.52]]}, {"site": "Ta2", "mean": 6.55, "tensor": [[7.24, 1.58, -0.24], [1.88, 7.94, -0.42], [-0.64, -0.19, 4.46]]}, {"site": "W1", "mean": 8.86, "tensor": [[10.66, 0, 0.42], [0, 6.48, 0], [1.8, 0, 9.44]]}, {"site": "W2", "mean": 8.09, "tensor": [[11.22, 0, 1.97], [0, 6.27, 0], [1.07, 0, 6.8]]}, {"site": "W3", "mean": 7.86, "tensor": [[7.57, -2.06, -1.02], [-1.98, 10.25, 0.99], [-0.78, 0.95, 5.76]]}, {"site": "O1", "mean": -2.71, "tensor": [[-4.68, 2.55, 0.05], [2.4, -2.68, -0.17], [0.09, -0.19, -0.77]]}, {"site": "O2", "mean": -2.86, "tensor": [[-5.14, -2.17, 0.73], [-2.45, -2.37, 0.52], [0.36, 0.34, -1.08]]}, {"site": "O3", "mean": -2.67, "tensor": [[-5.15, -1.98, -0.09], [-2.14, -1.99, 0.13], [0.02, 0.15, -0.88]]}, {"site": "O4", "mean": -2.72, "tensor": [[-4.5, 2.27, -0.81], [1.84, -2.41, 0.34], [-0.63, 0.24, -1.26]]}, {"site": "O5", "mean": -3.06, "tensor": [[-1.66, 0.67, -1.71], [0.51, -1.05, 0.76], [-2.06, 1.16, -6.46]]}, {"site": "O6", "mean": -2.63, "tensor": [[-2.87, 0.38, -2.37], [0.16, -0.97, 0.41], [-2.05, 0.91, -4.07]]}, {"site": "O7", "mean": -2.28, "tensor": [[-1.26, -0.72, 1.17], [-0.66, -2.07, 1.69], [1.12, 1.48, -3.52]]}, {"site": "O8", "mean": -2.38, "tensor": [[-1.52, 0.87, 1.24], [0.88, -2.11, -1.64], [1.03, -1.58, -3.5]]}, {"site": "O9", "mean": -2.72, "tensor": [[-1.52, 0.78, 0.17], [0.52, -5.64, -1.56], [0.17, -1.31, -0.99]]}, {"site": "O10", "mean": -2.43, "tensor": [[-1.69, -0.74, 1.37], [-0.73, -1.12, 0.92], [1.78, 1.31, -4.46]]}, {"site": "O11", "mean": -2.77, "tensor": [[-1.0, 0.18, 0.08], [0.41, -6.45, 0.64], [0.09, 0.23, -0.87]]}]}, "structure": {"cell": {"a": 12.588, "b": 7.232, "c": 13.861, "beta": 114.86}, "sites": [["Ta", "4c", 0.2332, 0, 0.2717], ["Ta", "4c", 0.2492, 0.3315, 0.9613], ["W", "2a", 0, 0.1079, 0], ["W", "2b", 0, 0.5818, 0.5], ["W", "4c", 0.2296, 0.2729, 0.4878], ["O", "4c", 0.0904, 0.3635, 0.4727], ["O", "4c", 0.095, 0.2693, 0.9717], ["O", "4c", 0.0976, 0.7361, 0.4765], ["O", "4c", 0.0937, 0.9031, 0.98], ["O", "4c", 0.1058, 0.0885, 0.1491], ["O", "4c", 0.1054, 0.5605, 0.646], ["O", "4c", 0.1995, 0.8343, 0.3528], ["O", "4c", 0.2021, 0.2155, 0.3522], ["O", "4c", 0.2136, 0.5807, 0.9925], ["O", "4c", 0.2201, 0.3408, 0.8185], ["O", "4c", 0.222, 0.0346, 0.5246]], "relaxed_in": "r²SCAN", "starting_structure": "a calculated one from the Alexandria database"}, "ground_state": {"method": "r²SCAN", "program": "dft", "energy_above_hull_meV_per_atom": 111, "magnetic_order": "none"}, "notes_on_the_results": {"notes": ["The structure's stability wasn't tested in HSE06. In r²SCAN a vibration at Γ is imaginary, at 27i cm⁻¹.", "The remaining notes are on the crystal's structure and ground state.", "Another structure of this formula, one from OQMD in space group R-3m, lies 77 meV per atom below the crystal."]}, "run_times": {"this_property": ["HSE06 single point (30 atoms, 15 k-points): 67 s on 16 vCPUs (Intel Xeon).", "HSE06 DFPT permittivity and Born charges with their ground state (30 atoms, 15 k-points): 16 min on 32 vCPUs (Intel Xeon).", "Together these used 8.8 vCPU-hours."]}}